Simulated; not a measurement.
{"material": "amorphous Al₂Si₂O₇ on monolayer MoS₂", "family": "amorphous insulators on monolayer channels", "design": {"channel": "MoS2", "host": "Al", "guest": "Si", "share": 0.5, "nitrogen": 0}, "what": "one periodic stack of amorphous Al₂Si₂O₇ and monolayer MoS₂, with two interfaces", "formula": "Al24Mo12H8O88S24Si24", "method": "A stack is periodic, with one perfect trigonal prismatic sheet of 12 formula units between the two faces of a film of the insulator. The film was melted and quenched alone by the learned potential PET-MAD, with every mass set to 25 u, and four hydrogens on each face, which extra anions balance (two H₂O in an oxide). Restraints kept it within 21 Å, the anions apart, and each hydrogen on an anion near its face. That potential, with D3's dispersion, laid the sheet on the film and set the stack's height. Then r²SCAN+rVV10 relaxed its atoms for up to about eight steps at Γ, and r²SCAN at one other k-point lined up the sheet and the film's middle by the potentials at their atoms. The insulator's edges are medians over 6 cells of the glass alone, which PET-MAD quenched and r²SCAN relaxed. They are from PBE0 with 1/ε∞ of exact exchange, in one snapshot of PET-MAD's zero-point and 300 K vibrations. The sheet is cut from the 2H crystal, as r²SCAN+rVV10 relaxes that. Its edges are the free sheet's in HSE06, each moved as spin–orbit coupling moves r²SCAN's. The code is our DFT code, but for the crystal, the spin–orbit shifts and the glass's ε∞, which are VASP's.", "check_against_measurements": {"summary": "This method failed its check, against 20 barriers for holes by photoemission on MoS₂ and WS₂ of one or more layers. A change of insulator was 1.31 eV off (root mean square), where 0.5 was allowed and predicting no change gives 1.28. The values were 1.0 eV off, and the worst, one each of TiO₂ and ZnO, 2.5 eV. Three changes of channel on silica were 0.95 eV off, against 0.57. Six conduction edges by internal photoemission were from 0.4 eV too low to 1.4 eV too high. These figures are from before hydrogen was tethered to the anions in the melt. The channel's gap, which the barrier for electrons subtracts, is unchecked, as are the density, the permittivity and the bonds.", "properties": {}}, "caveats": ["The barriers rest on the dipoles of the film's faces, which the potential and the assumed amount of hydrogen set, and the standard errors leave that out. The potential feels no long-range field, and nothing keeps a film unpolarised. So a stack's barriers are for the film's middle, between faces whose own can differ by 2 eV. An insulator that is grown on a sheet may meet it quite differently, and its screening of the sheet's gap isn't included.", "A stack has a gap if r²SCAN gives it over 0.3 eV at its one k-point. The others are averaged in, and the mean is unsound if they are the majority.", "By our own rule, a cell is partly crystallised if its cations' strongest Bragg peak is over half a perfect crystal's. Glassy ones have 0.15 to 0.4 of it, and some lie between.", "The hybrid's gaps of these glasses can miss those of real films by about 2 eV either way. Silica's is 9.9 eV against a measured 8.9 (Afanas'ev and Stesmans, 2000).", "The quick quench leaves defects in some films, such as molecules of water, or silicon with under four anions."], "against_photoemission": "This very pair wasn't compared. In the check's Al₂O₃ on monolayer MoS₂, the insulator's conduction edge over the channel's valence edge is 0.31 eV above one group's measured value, and the barrier for holes is 0.61 eV below one group's measured value. In the check's Al₂O₃ on multilayer MoS₂, the barrier for holes is within 0.1 eV of the median of 2 series of measurements (whose values span 0.0 eV). In the check's SiO₂ on monolayer MoS₂, the insulator's conduction edge over the channel's valence edge is 1.41 eV above one group's measured value. In the check's SiO₂ on multilayer MoS₂, the insulator's conduction edge over the channel's valence edge is 0.97 eV above one group's measured value. In the check's Al₀.₅₇Hf₀.₄₃O₁.₇₂ on multilayer MoS₂, the barrier for holes is 0.18 eV below one group's measured value. In the check's Al₀.₇₁Hf₀.₂₉O₁.₆₅ on multilayer MoS₂, the barrier for holes is 0.25 eV below one group's measured value. This design may miss by another amount.", "this_stack": {"electron_barrier_ev": 1.567, "hole_barrier_ev": 4.9, "r2scan_gap_at_one_k_point_ev": 2.107}, "mean_of_all_stacks": {"electron_barrier_ev": 2.692, "hole_barrier_ev": 3.774, "percent_with_a_gap": 100.0}, "partly_crystallised": false, "strongest_bragg_peak_of_the_cations": 0.228, "closest_pair_across_without_hydrogen": {"atoms": "S–O", "angstrom": 2.81}, "hydrogens_on_no_anion": 0, "oxygens_with_two_or_more_hydrogens": 1, "silicons_with_under_four_anions": 0, "quench_ps": 13.8, "structure_from_learned_potential": {"lattice_angstrom": [[11.0, 0.0, 0.0], [-5.5, 9.526, 0.0], [0.0, 0.0, 25.788]], "sites_fractional": [["Mo", 0.1675, 0.6847, 0.0614], ["S", 0.8348, 0.3524, 0.0012], ["S", 0.8357, 0.3524, 0.1218], ["Mo", 0.3334, 0.0177, 0.062], ["S", 0.0013, 0.6847, 0.0014], ["S", 0.0014, 0.685, 0.1219], ["Mo", 0.1682, 0.1853, 0.061], ["S", 0.8358, 0.8525, 0.0009], ["S", 0.834, 0.8523, 0.1218], ["Mo", 0.3341, 0.5181, 0.0602], ["S", 0.0018, 0.1855, 0.0008], ["S", 0.0018, 0.1859, 0.1215], ["Mo", 0.5012, 0.8518, 0.0612], ["S", 0.1668, 0.5188, 0.0004], ["S", 0.1684, 0.5183, 0.1212], ["Mo", 0.5016, 0.3538, 0.0618], ["S", 0.1676, 0.0172, 0.0013], ["S", 0.1675, 0.019, 0.1219], ["Mo", 0.6686, 0.6855, 0.061], ["S", 0.3353, 0.3517, 0.0004], ["S", 0.3346, 0.3535, 0.121], ["Mo", 0.8355, 0.019, 0.0614], ["S", 0.5023, 0.6861, 0.0003], ["S", 0.5001, 0.684, 0.1203], ["Mo", 0.6686, 0.1865, 0.0617], ["S", 0.3342, 0.8521, 0.0013], ["S", 0.3348, 0.851, 0.1217], ["Mo", 0.8351, 0.5186, 0.0616], ["S", 0.4993, 0.1867, 0.0029], ["S", 0.5012, 0.1861, 0.1221], ["Mo", 0.001, 0.8513, 0.0617], ["S", 0.6691, 0.5188, 0.0011], ["S", 0.6689, 0.5201, 0.122], ["Mo", 0.0015, 0.352, 0.0611], ["S", 0.6686, 0.0196, 0.0012], ["S", 0.6682, 0.0193, 0.1212], ["O", 0.0474, 0.3781, 0.6175], ["Al", 0.3205, 0.9512, 0.3922], ["O", 0.2547, 0.378, 0.6951], ["O", 0.7993, 0.5696, 0.8371], ["O", 0.5045, 0.5111, 0.7372], ["O", 0.545, 0.1139, 0.9011], ["O", 0.5344, 0.7748, 0.4721], ["O", 0.8008, 0.0291, 0.6903], ["Si", 0.5226, 0.0643, 0.7455], ["O", 0.6847, 0.3958, 0.5563], ["Si", 0.8243, 0.7274, 0.8524], ["O", 0.715, 0.4757, 0.391], ["O", 0.9755, 0.7945, 0.8806], ["O", 0.4084, 0.0757, 0.709], ["O", 0.6944, 0.7374, 0.4135], ["Al", 0.8599, 0.6281, 0.6466], ["Si", 0.3358, 0.3936, 0.5214], ["Si", 0.3257, 0.9656, 0.6605], ["O", 0.1271, 0.5524, 0.7163], ["O", 0.5048, 0.075, 0.8078], ["O", 0.2725, 0.6481, 0.4854], ["O", 0.5758, 0.7477, 0.795], ["O", 0.468, 0.5245, 0.2318], ["O", 0.5028, 0.7209, 0.307], ["Si", 0.3885, 0.6334, 0.4508], ["O", 0.0694, 0.1436, 0.6455], ["O", 0.846, 0.8102, 0.7964], ["O", 0.5122, 0.3209, 0.8411], ["O", 0.2165, 0.4378, 0.542], ["O", 0.6872, 0.1847, 0.7362], ["Si", 0.3064, 0.1956, 0.3397], ["Si", 0.9628, 0.4582, 0.7146], ["Al", 0.9594, 0.0143, 0.4992], ["O", 0.6613, 0.1434, 0.5373], ["O", 0.7237, 0.0024, 0.4141], ["Al", 0.0729, 0.8735, 0.451], ["O", 0.9633, 0.196, 0.3623], ["O", 0.9824, 0.5428, 0.3399], ["Si", 0.689, 0.8628, 0.4414], ["O", 0.979, 0.159, 0.5285], ["Al", 0.8857, 0.7236, 0.5299], ["O", 0.4068, 0.3335, 0.3061], ["O", 0.9101, 0.7006, 0.4606], ["Al", 0.7928, 0.6598, 0.4064], ["O", 0.7038, 0.6704, 0.5482], ["O", 0.436, 0.9854, 0.6158], ["O", 0.4435, 0.6897, 0.5654], ["Si", 0.7625, 0.904, 0.6484], ["Al", 0.6149, 0.4952, 0.5771], ["Al", 0.6187, 0.779, 0.5408], ["Si", 0.7448, 0.3097, 0.526], ["O", 0.6556, 0.2193, 0.3756], ["O", 0.0245, 0.965, 0.2387], ["Al", 0.029, 0.3152, 0.5535], ["Al", 0.0964, 0.3031, 0.6663], ["O", 0.1478, 0.1263, 0.3144], ["Si", 0.5546, 0.7462, 0.8572], ["O", 0.7583, 0.3426, 0.4653], ["O", 0.271, 0.477, 0.3012], ["O", 0.4575, 0.9247, 0.3897], ["O", 0.9297, 0.6462, 0.5839], ["O", 0.9529, 0.1549, 0.2606], ["Si", 0.3474, 0.6333, 0.3287], ["O", 0.2612, 0.4711, 0.7897], ["Al", 0.5807, 0.7035, 0.2505], ["Al", 0.9151, 0.8341, 0.2899], ["O", 0.7886, 0.3311, 0.8497], ["O", 0.7268, 0.4647, 0.2734], ["Si", 0.2648, 0.7037, 0.7262], ["Al", 0.6061, 0.2373, 0.8488], ["Al", 0.6087, 0.0531, 0.5949], ["O", 0.752, 0.7144, 0.2558], ["O", 0.2204, 0.269, 0.232], ["O", 0.7287, 0.1805, 0.6367], ["Si", 0.78, 0.1656, 0.692], ["Si", 0.1068, 0.7011, 0.3364], ["O", 0.5699, 0.8949, 0.8737], ["O", 0.3833, 0.6527, 0.7122], ["O", 0.0556, 0.5769, 0.8456], ["Si", 0.2832, 0.6192, 0.5471], ["O", 0.0079, 0.9937, 0.4332], ["O", 0.9163, 0.3903, 0.5439], ["Si", 0.083, 0.1259, 0.2544], ["O", 0.1901, 0.9803, 0.6412], ["O", 0.4398, 0.4242, 0.5685], ["Al", 0.2531, 0.5951, 0.8301], ["Si", 0.0588, 0.9988, 0.6595], ["O", 0.2587, 0.9976, 0.4506], ["O", 0.4058, 0.5035, 0.473], ["Al", 0.4487, 0.9502, 0.865], ["Al", 0.0007, 0.5188, 0.596], ["O", 0.6156, 0.845, 0.2115], ["O", 0.8966, 0.8817, 0.6337], ["Al", 0.321, 0.1809, 0.4521], ["O", 0.3916, 0.6329, 0.8722], ["O", 0.5219, 0.9258, 0.726], ["Al", 0.6535, 0.6076, 0.7025], ["O", 0.9419, 0.2966, 0.7068], ["O", 0.6767, 0.9155, 0.5978], ["Si", 0.3419, 0.4063, 0.2653], ["O", 0.684, 0.719, 0.8787], ["O", 0.8649, 0.6999, 0.3436], ["O", 0.2436, 0.2129, 0.3961], ["Al", 0.6262, 0.0471, 0.371], ["O", 0.068, 0.7827, 0.7807], ["O", 0.3495, 0.0794, 0.3454], ["Si", 0.3471, 0.4892, 0.7377], ["O", 0.916, 0.5042, 0.6607], ["Al", 0.5509, 0.7903, 0.7357], ["O", 0.7714, 0.8991, 0.4989], ["O", 0.6561, 0.7689, 0.686], ["O", 0.2716, 0.8643, 0.8734], ["Al", 0.0451, 0.1011, 0.3767], ["O", 0.0719, 0.789, 0.2889], ["O", 0.6745, 0.5433, 0.6427], ["O", 0.1401, 0.8036, 0.3885], ["O", 0.2898, 0.7366, 0.7869], ["O", 0.1744, 0.6393, 0.5806], ["O", 0.7063, 0.0513, 0.3112], ["O", 0.8466, 0.6848, 0.7115], ["O", 0.2368, 0.1696, 0.8902], ["O", 0.2507, 0.7069, 0.3193], ["O", 0.0199, 0.8998, 0.5212], ["O", 0.8831, 0.468, 0.7635], ["O", 0.2536, 0.8077, 0.6856], ["O", 0.2596, 0.2343, 0.5036], ["Si", 0.9559, 0.8133, 0.7544], ["Al", 0.8157, 0.5171, 0.331], ["O", 0.0291, 0.956, 0.7204], ["O", 0.4983, 0.273, 0.4425], ["Si", 0.8664, 0.0938, 0.3154], ["O", 0.3517, 0.613, 0.3914], ["O", 0.8946, 0.9579, 0.3304], ["Si", 0.8856, 0.4857, 0.8272], ["Al", 0.107, 0.7727, 0.8476], ["Si", 0.6491, 0.3171, 0.4189], ["H", 0.6229, 0.9231, 0.2309], ["H", 0.7352, 0.6164, 0.2577], ["H", 0.6316, 0.3885, 0.2723], ["H", 0.1436, 0.8429, 0.2636], ["H", 0.5574, 0.4213, 0.8401], ["H", 0.3244, 0.2284, 0.872], ["H", 0.2221, 0.0758, 0.8884], ["H", 0.6111, 0.1133, 0.9256]]}, "structure_after_r2scan": {"lattice_angstrom": [[11.0, 0.0, 0.0], [-5.5, 9.526, 0.0], [0.0, 0.0, 25.788]], "sites_fractional": [["Mo", 0.1748, 0.7161, 0.0624], ["S", 0.8404, 0.3827, 0.0021], ["S", 0.8423, 0.3831, 0.1235], ["Mo", 0.341, 0.0495, 0.0629], ["S", 0.0078, 0.7154, 0.0021], ["S", 0.0084, 0.7166, 0.1233], ["Mo", 0.1749, 0.2161, 0.0616], ["S", 0.8417, 0.8829, 0.0015], ["S", 0.8408, 0.8825, 0.1229], ["Mo", 0.3406, 0.5488, 0.0608], ["S", 0.0076, 0.2159, 0.0015], ["S", 0.0086, 0.2157, 0.1226], ["Mo", 0.5079, 0.8823, 0.0624], ["S", 0.173, 0.5493, 0.0011], ["S", 0.1753, 0.5489, 0.1224], ["Mo", 0.5079, 0.3845, 0.0629], ["S", 0.1751, 0.0486, 0.0016], ["S", 0.1741, 0.05, 0.1228], ["Mo", 0.6748, 0.7162, 0.062], ["S", 0.3422, 0.3823, 0.0009], ["S", 0.3399, 0.3835, 0.122], ["Mo", 0.8415, 0.0492, 0.0623], ["S", 0.5088, 0.7168, 0.0011], ["S", 0.5056, 0.713, 0.1214], ["Mo", 0.6747, 0.2169, 0.0632], ["S", 0.3417, 0.8835, 0.0021], ["S", 0.3416, 0.8822, 0.1233], ["Mo", 0.8414, 0.5494, 0.0629], ["S", 0.5074, 0.2184, 0.0036], ["S", 0.5074, 0.2171, 0.1238], ["Mo", 0.0078, 0.8826, 0.0623], ["S", 0.6752, 0.5492, 0.0019], ["S", 0.675, 0.5507, 0.1234], ["Mo", 0.0076, 0.3824, 0.0622], ["S", 0.6745, 0.0504, 0.0023], ["S", 0.6748, 0.0489, 0.1231], ["O", 0.0468, 0.3697, 0.6187], ["Al", 0.3192, 0.9437, 0.3928], ["O", 0.2541, 0.3716, 0.6978], ["O", 0.7975, 0.5617, 0.8374], ["O", 0.5061, 0.5123, 0.7399], ["O", 0.5327, 0.1128, 0.9], ["O", 0.5317, 0.7641, 0.4736], ["O", 0.8031, 0.0254, 0.6899], ["Si", 0.5212, 0.0552, 0.7447], ["O", 0.6815, 0.3837, 0.5597], ["Si", 0.8225, 0.7201, 0.8519], ["O", 0.7117, 0.4669, 0.3905], ["O", 0.9742, 0.7892, 0.8793], ["O", 0.4028, 0.0646, 0.7099], ["O", 0.6901, 0.7265, 0.4144], ["Al", 0.8544, 0.6134, 0.6468], ["Si", 0.3318, 0.3828, 0.522], ["Si", 0.3242, 0.9591, 0.66], ["O", 0.1253, 0.5446, 0.7134], ["O", 0.5107, 0.0591, 0.8075], ["O", 0.2701, 0.639, 0.4869], ["O", 0.5769, 0.7555, 0.796], ["O", 0.4667, 0.5218, 0.2337], ["O", 0.5018, 0.7134, 0.3097], ["Si", 0.3851, 0.6238, 0.4519], ["O", 0.0744, 0.141, 0.6457], ["O", 0.8411, 0.798, 0.7947], ["O", 0.5184, 0.3065, 0.824], ["O", 0.2127, 0.4267, 0.5427], ["O", 0.6832, 0.1818, 0.7336], ["Si", 0.3057, 0.19, 0.3408], ["Si", 0.961, 0.45, 0.7151], ["Al", 0.9577, 0.0035, 0.5003], ["O", 0.6582, 0.1344, 0.5358], ["O", 0.7208, 0.9927, 0.4162], ["Al", 0.0711, 0.8638, 0.4516], ["O", 0.9625, 0.1874, 0.3641], ["O", 0.9798, 0.5358, 0.3413], ["Si", 0.6859, 0.852, 0.4427], ["O", 0.9747, 0.1459, 0.5307], ["Al", 0.8823, 0.7128, 0.5303], ["O", 0.4044, 0.3292, 0.308], ["O", 0.9063, 0.6913, 0.4607], ["Al", 0.79, 0.651, 0.406], ["O", 0.7003, 0.6583, 0.5493], ["O", 0.436, 0.9841, 0.6153], ["O", 0.4408, 0.6784, 0.5667], ["Si", 0.7619, 0.8988, 0.6487], ["Al", 0.6101, 0.4834, 0.5787], ["Al", 0.6158, 0.7679, 0.5421], ["Si", 0.7428, 0.3018, 0.5271], ["O", 0.6537, 0.2089, 0.3792], ["O", 0.0232, 0.9584, 0.2396], ["Al", 0.0256, 0.3028, 0.5553], ["Al", 0.0966, 0.2973, 0.6683], ["O", 0.1473, 0.1166, 0.3153], ["Si", 0.5565, 0.7459, 0.8584], ["O", 0.7582, 0.345, 0.4671], ["O", 0.2672, 0.4699, 0.3023], ["O", 0.4548, 0.9148, 0.3912], ["O", 0.9265, 0.6356, 0.5844], ["O", 0.9537, 0.149, 0.2626], ["Si", 0.3452, 0.6255, 0.3299], ["O", 0.26, 0.4744, 0.7906], ["Al", 0.5792, 0.7009, 0.2518], ["Al", 0.9127, 0.8271, 0.2894], ["O", 0.7905, 0.3242, 0.8499], ["O", 0.731, 0.4589, 0.2721], ["Si", 0.2631, 0.6956, 0.7236], ["Al", 0.6083, 0.2275, 0.8456], ["Al", 0.6072, 0.0462, 0.5941], ["O", 0.7498, 0.7097, 0.2555], ["O", 0.2204, 0.263, 0.2336], ["O", 0.7314, 0.1736, 0.6349], ["Si", 0.7782, 0.1594, 0.6912], ["Si", 0.1043, 0.6935, 0.3367], ["O", 0.5753, 0.8934, 0.8785], ["O", 0.3833, 0.6468, 0.7106], ["O", 0.0559, 0.5741, 0.8449], ["Si", 0.2804, 0.6083, 0.5484], ["O", 0.0062, 0.9842, 0.4341], ["O", 0.9131, 0.3781, 0.5453], ["Si", 0.0831, 0.1194, 0.2551], ["O", 0.1883, 0.9731, 0.6409], ["O", 0.4355, 0.4123, 0.5691], ["Al", 0.2532, 0.6022, 0.8311], ["Si", 0.0582, 0.9935, 0.659], ["O", 0.2572, 0.9888, 0.4514], ["O", 0.4018, 0.4929, 0.4738], ["Al", 0.451, 0.9433, 0.8678], ["Al", 0.9981, 0.5078, 0.5969], ["O", 0.6172, 0.8484, 0.2165], ["O", 0.8966, 0.8802, 0.6324], ["Al", 0.3193, 0.1719, 0.4528], ["O", 0.393, 0.6326, 0.8716], ["O", 0.5273, 0.9231, 0.7212], ["Al", 0.6546, 0.6033, 0.704], ["O", 0.94, 0.2887, 0.7078], ["O", 0.6734, 0.9062, 0.5982], ["Si", 0.3409, 0.4015, 0.2663], ["O", 0.6836, 0.7136, 0.8777], ["O", 0.8614, 0.6917, 0.3433], ["O", 0.241, 0.2046, 0.3973], ["Al", 0.624, 0.0374, 0.373], ["O", 0.0691, 0.7786, 0.78], ["O", 0.3517, 0.0759, 0.3476], ["Si", 0.3466, 0.4863, 0.7396], ["O", 0.9098, 0.4903, 0.6609], ["Al", 0.5491, 0.7849, 0.7353], ["O", 0.7695, 0.8868, 0.5], ["O", 0.6581, 0.7641, 0.6867], ["O", 0.2737, 0.8366, 0.8722], ["Al", 0.0433, 0.091, 0.3774], ["O", 0.0696, 0.78, 0.2888], ["O", 0.6698, 0.5338, 0.6442], ["O", 0.1372, 0.7976, 0.3885], ["O", 0.2909, 0.7346, 0.7832], ["O", 0.1712, 0.6287, 0.5816], ["O", 0.7058, 0.0456, 0.3134], ["O", 0.8487, 0.6793, 0.7104], ["O", 0.2217, 0.1053, 0.849], ["O", 0.2491, 0.6999, 0.3205], ["O", 0.0182, 0.8885, 0.5217], ["O", 0.8843, 0.4638, 0.764], ["O", 0.2527, 0.7988, 0.6825], ["O", 0.2552, 0.2234, 0.5041], ["Si", 0.9563, 0.808, 0.7539], ["Al", 0.8133, 0.5092, 0.3304], ["O", 0.0264, 0.9499, 0.7197], ["O", 0.4973, 0.2684, 0.4446], ["Si", 0.8657, 0.0868, 0.3168], ["O", 0.3475, 0.6038, 0.3927], ["O", 0.8934, 0.9502, 0.3314], ["Si", 0.886, 0.4801, 0.828], ["Al", 0.1089, 0.774, 0.8472], ["Si", 0.6476, 0.3117, 0.4203], ["H", 0.6231, 0.9249, 0.2366], ["H", 0.733, 0.6122, 0.2555], ["H", 0.6445, 0.3752, 0.2646], ["H", 0.1379, 0.8279, 0.2617], ["H", 0.5571, 0.406, 0.8251], ["H", 0.3131, 0.1861, 0.8422], ["H", 0.2155, 0.0979, 0.8859], ["H", 0.5823, 0.1194, 0.932]]}, "definitions": "The barrier for holes is the channel's valence edge less the insulator's, and that for electrons is the insulator's conduction edge less the channel's. By our own rule, the glass's valence edge passes over one filled level for every 20 anions, which in oxides usually puts it 0.2 to 0.7 eV under the highest, and with nitrogen can put it further. Its conduction edge passes over up to as many empty levels that are spread over fewer than ten atoms.", "run_times": ["r²SCAN and HSE06 on the channel in our DFT code, 2 runs (3 to 12 atoms): 8 to 30 s each on 16 vCPUs (AMD EPYC, Intel Xeon).", "melt, quench and vibrations of the glass with PET-MAD, 6 runs (121 atoms): 1,973 to 2,787 s each on 4 vCPUs (AMD EPYC).", "r²SCAN relaxation of the glass in our DFT code, 6 runs (121 atoms): 88 to 274 s each on 16 vCPUs (AMD EPYC).", "levels of the glass in our DFT code, once with HSE06 and twice with dielectric-dependent PBE0, 6 runs (121 atoms): 221 to 248 s each on 16 vCPUs (AMD EPYC).", "melt and quench of the film with PET-MAD, 16 runs (144 atoms): 880 to 1,830 s each on 4 vCPUs (AMD EPYC, Intel Xeon).", "relaxation of the sheet on the film with PET-MAD and D3, 16 runs (180 atoms): 346 to 1,349 s each on 4 vCPUs (AMD EPYC, Intel Xeon).", "r²SCAN+rVV10 relaxation of the stack in our DFT code, 16 runs (180 atoms): 44 to 125 s each on 16 vCPUs (AMD EPYC, Intel Xeon)."]}